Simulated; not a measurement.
{"formula": "AlPO4", "space_group": "P3_121", "property": "point defect", "of": {"defect": "Ti on Al's site"}, "method": {"name": "r²SCAN supercell at one k-point, searched from several starting structures in PBEsol, relaxed in VASP, given its energies by single points in our DFT code, corrected for its size, and set against HSE06's band edges", "program": "VASP 6.6.1 for the supercells' structures, with our DFT code for their energies, our DFT code for the band edges and the permittivity, and pydefect 0.10.1 for the correction", "known_error": "Twenty-nine levels of Ti to Cu, nearly all in tetrahedral semiconductors, were 0.2 eV from measured ones on average, but both in gaps of over 3.5 eV were 0.8 too high; formation energies were 0.5 eV off for Schottky and Frenkel pairs, nearly all in halides, and a like calculation of neutral oxygen vacancies was 0.8 eV off. All those tests but the oxygen vacancies' had VASP's energies for the supercells, and not our DFT code's. The cells weren't relaxed again in our DFT code, which would usually change the energies only slightly. A capture's relaxation and emission peak are more sensitive to that."}, "notes": ["Each charge's spin was chosen at a k-point that splits degenerate levels, and in PBEsol unless another came close there, so a higher one may be the true one. Only the nearest neighbours are listed, so longer bonds may be left out. HSE06 often makes so wide a gap too narrow, by a few tenths of an eV or, in the widest, by over 2 eV, so levels may lie further from one edge or both than is given, and one just inside the true gap may be missed. The edges' error also passes into the formation energies of charged states, and of those with a shallow or localised carrier.", "The remaining notes are on the crystal's structure and ground state.", "The gap in r²SCAN is typically 20 to 30% too narrow, by our tests."], "caution": "Some of these results are doubtful; see the notes after them.", "values": {"host_band_gap_eV": 7.71, "stable_charges": [1, 0, -1, -2], "transition_levels": [{"charges": "+1/0", "above_valence_band_eV": 4.38, "below_conduction_band_eV": 3.33}, {"charges": "0/-1", "above_valence_band_eV": 6.0, "below_conduction_band_eV": 1.71}, {"charges": "-1/-2", "above_valence_band_eV": 6.7, "below_conduction_band_eV": 1.01}], "formation_energy_with_fermi_level_at_valence_band_top_eV": {"+1": -3.28, "0": 1.1, "-1": 7.09, "-2": 13.79}, "formation_energy_with_fermi_level_in_mid_gap_eV": 0.58, "growth_for_these_energies": {"favours_the_defect": "most", "chemical_potentials_from_elements_at_0_K_eV": {"Ti": -3.17, "Al": -3.54}, "in_equilibrium_with": ["elemental P", "solid TiO₂ from the Materials Project", "solid Ti₂O(PO₄)₂ (structure by analogy)"]}, "unpaired_electrons": {"+1": 0, "0": 1, "-1": 0, "-2": 1}, "capture_of_a_carrier": {"charge_before": 0, "captures": "hole", "zero_phonon_line_eV": 4.38, "relaxation_energy_eV": 1.33, "mean_phonon_energy_meV": 105, "huang_rhys_factor": 12.7, "classical_barrier_to_nonradiative_capture_eV": 1.74, "emission_peak_if_radiative_eV": 3.04, "emission_width_at_300_K_eV": 0.89}}, "structure": {"cell": {"a": 4.952, "c": 10.972}, "sites": [["Al", "3a", 0.4658, 0, "1/3"], ["P", "3b", 0.4659, 0, "5/6"], ["O", "6c", 0.1229, 0.7069, 0.2694], ["O", "6c", 0.1557, 0.7413, 0.7833]], "relaxed_in": "r²SCAN", "starting_structure": "a measured one from the Crystallography Open Database"}, "ground_state": {"method": "r²SCAN", "program": "our DFT code", "energy_above_hull_meV_per_atom": 0, "magnetic_order": "none"}, "notes_on_the_results": {"notes": ["Charges from +1 to −3 were calculated, in a supercell of 72 atoms whose images lie 9.9 Å apart. There, at one mean-value k-point, away from Γ, VASP relaxed 20 defect structures with PBEsol, and then, with r²SCAN, the best at each charge that the defect held. A relaxation stops, often at its first step in the second functional, once it is predicted to gain under 4 meV more in the first or 8 meV in the second, and that gain is counted. One that runs out of steps may have up to 50 meV left. The size correction (after Kumagai and Oba) uses a static permittivity of 4.5.", "Aligned by the mean electrostatic potential, HSE06's valence-band top lies 0.88 eV below r²SCAN's, and its conduction-band bottom 0.31 eV above r²SCAN's, whose gap is 6.53 eV with the supercell's settings. Unless it is said below, a deep level stays put while those edges move, so its depth changes by that edge's shift.", "The formation energies and levels are from single points in our DFT code with r²SCAN, at the same k-point, on the structures that VASP relaxed: the perfect cell's and the defect's at charges of +1, 0, −1, −2 and −3. The elements' energies are our DFT code's too, as the chemical potentials are. The structures, the spins, the orbitals that decide which states count and the relaxation that follows a capture are VASP's. So are r²SCAN's own gap and band edges above, and the energy by which the perfect crystal traps a carrier, which therefore compares only roughly with the energies here.", "At a charge of +1, it has 4 O at 1.81 Å, where Al had 4 O at 1.74 Å. At a charge of 0, with one unpaired electron and 98% of the atoms' spin on one Ti, it has 4 O at 1.92 Å, where Al had 4 O at 1.74 Å. At a charge of −1, it has 4 O at 1.72 to 2.10 Å, where Al had 4 O at 1.74 Å, and lies 0.6 Å off the site, and one O atom has moved 1.6 Å off its site. At a charge of −2, with one unpaired electron and 89% of the atoms' spin on one Ti, it has 3 O at 1.76 to 2.05 Å, where Al had 4 O at 1.74 Å (of which 1 O is now 2.19 Å away), and lies 0.7 Å off the site, and one O atom has moved 1.6 Å off its site.", "At a charge of 0 the defect can capture a hole from the valence-band top, which frees 4.38 eV. The atoms then move, by 2.2 amu^½ Å in mass-weighted distance, and give 1.33 eV to phonons, so the emission peaks at 3.04 eV. Of that relaxation, 0.42 eV is the correction for the cell's size, mostly for the ions' polarisation beyond it. The motion and its forces are only those within the cell. By the forces that set off that motion, the phonons' mean energy is 105 meV, and so the Huang–Rhys factor is 13. That makes the band 0.88 eV wide at half its height in the cold, and 0.89 eV at 300 K. The two states' parabolas cross 1.7 eV up, which is the classical barrier to capture without light. Any error in HSE06's gap passes into these energies. Stiff modes rule the phonons' mean energy, so the Huang–Rhys factor is a lower bound. This isn't the light of a transition within Ti's own d or f shells, which wasn't calculated. The hole is taken from its band's edge, though by this method it first traps itself in this crystal, by 0.79 eV, which would lower the zero-phonon line by as much. In our tests in GaN, this method's emission peaks were 0.15 to 0.9 eV too low.", "At a charge of −3 at least one starting structure didn't settle, or rearranged the whole cell, and is left out. Where Ti has a partly filled d or f shell, its levels are less sure, since r²SCAN misplaces such a shell.", "With the Fermi level at the valence-band top, the formation energy is 22.91 eV at a charge of −3. By these runs that charge is never stable, and in a larger cell the defect may not keep it.", "O₂ is taken as no richer than at 1000 K and 1 bar, and all else is at 0 K. With the Fermi level less than 3.28 eV above the valence-band top, or less than 0.81 eV below the conduction-band bottom, its energy is below zero, so it would form until it had pushed the Fermi level back."]}, "run_times": {"this_property": ["Our DFT code, r²SCAN single point (18 atoms, 75 k-points): 11 s on 4 vCPUs (AMD EPYC).", "Our DFT code, HSE06 single point with band energies (18 atoms, 36 k-points, bands at 1 k-point): 36 s on 16 vCPUs (AMD EPYC).", "Our DFT code, r²SCAN single point with band energies (18 atoms, 108 k-points, bands at 4 k-points): 8 s on 4 vCPUs (AMD EPYC).", "Our DFT code, r²SCAN DFPT Γ-point phonons, permittivity and Born charges with their ground state (18 atoms, 75 k-points, further k-points of its own for the field's response): 34 s on 16 vCPUs (AMD EPYC).", "pydefect, finite-size charge corrections, 23 runs: 2 to 3 s each on 4 vCPUs, summing to 48 s.", "Our DFT code, r²SCAN single point, 6 runs (72 atoms, 1 k-point): from 15 s to 35 s (both of those: charged cell) on 4 vCPUs (Intel Xeon), summing to 2.6 min.", "Its runs, timed or not, include those on the perfect crystal, and any on an element, but not those behind its hull of competing phases."]}}